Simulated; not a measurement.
{"material": "amorphous Si₀.₉Mg₀.₁O₁.₉ on 4H-SiC", "family": "amorphous insulators on GaN and silicon carbide", "design": {"channel": "4H-SiC", "host": "Si", "guest": "Mg", "share": 0.1, "nitrogen": 0}, "what": "one cell of amorphous Si₀.₉Mg₀.₁O₁.₉", "formula": "Mg4O76Si36", "method": "Quenched from the melt with the learned potential PET-MAD, which also gave the vibrations, and relaxed with its cell in r²SCAN (our DFT code). The gap with vibrations is from one snapshot, so its difference from the gap at rest is noisy. A gap is at Γ. It passes over one filled level for every 20 anions, and up to as many empty ones that are spread over fewer than ten atoms. The optical permittivity is from r²SCAN in VASP.", "check_against_measurements": {"summary": "Barriers for holes were compared with 18 photoemission values from three groups, mostly of simple oxides on GaN. A change of insulator within one group's values was 0.63 eV off, against 1.03 eV for predicting no change, but among the metal oxides alone it was hardly better than predicting no change. Barriers for electrons failed the same check (1.6 eV off, no better than no change), and oxynitrides, the interface's own dipole and the other properties are unchecked.", "properties": {"barrier for holes": {"bar": "missed, with an error in a change of 0.63 eV, where 0.5 was allowed and predicting no change gives 1.03", "least_change_taken_as_resolved": "0.65 eV"}}, "failed": {"barrier for electrons": "an error in a change of 1.63 eV, against a bar of 0.50 and 1.60 for predicting no change"}}, "known_limit": "Against 12 measured cases on GaN and SiC, ten of this method's conduction edges were within about 0.8 eV, as often high as low. MgO's was about 3 eV too low, and that of an oxide of Al and Ti 1.5 eV too high. So a change in the barrier for electrons between insulators was no better than predicting none.", "caveats": ["By our own rule, a cell is partly crystallised if its cations' strongest Bragg peak is over half a perfect crystal's. Glassy ones have 0.15 to 0.4 of it, and some lie between.", "The hybrid's gaps of these glasses can miss those of real films by about 2 eV either way. Silica's is 9.9 eV against a measured 8.9 (Afanas'ev and Stesmans, 2000), and MgO's barriers on GaN are 2.3 eV for holes and 0.1 for electrons, against a measured 1.2 and 2.8 (Supardan and colleagues, 2019)."], "quench_ps": 13.8, "partly_crystallised": false, "density_g_cm3": 2.171, "optical_permittivity_zz": 2.115, "gap_ev": {"r2scan": 5.187, "hse06": 6.28, "dielectric_dependent_pbe0": 9.328, "dielectric_dependent_pbe0_with_vibrations": 9.177}, "cations": {"Mg": {"anions_around": 4.0, "median_bond_angstrom": 1.943}, "Si": {"anions_around": 4.0, "median_bond_angstrom": 1.617}}, "largest_force_left_ev_angstrom": 0.025, "structure_from_learned_potential": {"lattice_angstrom": [[12.111, 0.0, 0.0], [0.0, 12.111, 0.0], [0.0, 0.0, 12.111]], "sites_fractional": [["O", 0.4315, 0.2919, 0.1896], ["O", 0.7354, 0.5876, 0.8403], ["O", 0.5453, 0.0495, 0.9116], ["O", 0.36, 0.6603, 0.308], ["Si", 0.1664, 0.2722, 0.6065], ["O", 0.4028, 0.1464, 0.0284], ["O", 0.3795, 0.0836, 0.56], ["Si", 0.0465, 0.9172, 0.7315], ["Si", 0.7102, 0.3173, 0.0236], ["Si", 0.7977, 0.6955, 0.4585], ["O", 0.8715, 0.3028, 0.731], ["Si", 0.8877, 0.9235, 0.5279], ["Si", 0.2303, 0.9645, 0.2867], ["O", 0.1561, 0.992, 0.7503], ["Si", 0.825, 0.9356, 0.7978], ["O", 0.2295, 0.7305, 0.149], ["Si", 0.8232, 0.4574, 0.4382], ["Si", 0.6288, 0.5445, 0.9133], ["Si", 0.8879, 0.3143, 0.8606], ["Si", 0.3399, 0.7558, 0.2174], ["O", 0.906, 0.6479, 0.9545], ["O", 0.9569, 0.9304, 0.8303], ["O", 0.5754, 0.8348, 0.9433], ["O", 0.7661, 0.9739, 0.5488], ["Si", 0.4825, 0.5815, 0.7135], ["Si", 0.063, 0.6581, 0.7019], ["O", 0.5408, 0.5723, 0.2296], ["O", 0.9192, 0.8173, 0.2799], ["O", 0.5959, 0.6278, 0.0176], ["O", 0.2243, 0.3085, 0.272], ["O", 0.1405, 0.6798, 0.9609], ["Mg", 0.4915, 0.0587, 0.6674], ["O", 0.5124, 0.5898, 0.4418], ["O", 0.0355, 0.2561, 0.601], ["O", 0.0818, 0.7867, 0.7193], ["O", 0.9832, 0.0061, 0.206], ["Si", 0.4121, 0.0497, 0.9368], ["Si", 0.3578, 0.3179, 0.2977], ["O", 0.1628, 0.5894, 0.7756], ["O", 0.3633, 0.0761, 0.807], ["O", 0.5782, 0.9289, 0.7387], ["O", 0.8021, 0.0549, 0.7403], ["O", 0.3511, 0.5522, 0.677], ["O", 0.7424, 0.9434, 0.9086], ["O", 0.2192, 0.2273, 0.4954], ["Si", 0.9029, 0.6367, 0.0876], ["O", 0.845, 0.4045, 0.3188], ["O", 0.7178, 0.8937, 0.19], ["O", 0.3874, 0.4445, 0.3344], ["O", 0.2664, 0.4966, 0.913], ["O", 0.1918, 0.1474, 0.9029], ["O", 0.1935, 0.0139, 0.1664], ["Si", 0.3223, 0.4502, 0.0232], ["Si", 0.1184, 0.7387, 0.0782], ["O", 0.9366, 0.9806, 0.4178], ["O", 0.6913, 0.4657, 0.4611], ["Si", 0.792, 0.8, 0.2399], ["O", 0.0182, 0.3739, 0.1956], ["O", 0.4446, 0.7433, 0.1268], ["O", 0.8999, 0.4471, 0.8821], ["O", 0.1211, 0.8961, 0.3308], ["Mg", 0.6452, 0.7916, 0.6747], ["Si", 0.8858, 0.4008, 0.1928], ["O", 0.6669, 0.4362, 0.9796], ["Mg", 0.4208, 0.8015, 0.9604], ["O", 0.6244, 0.1308, 0.6261], ["O", 0.134, 0.2407, 0.0819], ["O", 0.869, 0.5183, 0.1326], ["O", 0.3406, 0.6996, 0.8741], ["O", 0.8831, 0.3871, 0.5319], ["O", 0.5602, 0.5048, 0.6316], ["O", 0.781, 0.2642, 0.9233], ["O", 0.2176, 0.2013, 0.7049], ["O", 0.6924, 0.6675, 0.543], ["Si", 0.991, 0.9253, 0.3116], ["Si", 0.2223, 0.5286, 0.6586], ["Si", 0.3209, 0.1432, 0.4612], ["Si", 0.6074, 0.94, 0.8673], ["O", 0.0314, 0.0673, 0.0119], ["O", 0.3981, 0.5456, 0.0756], ["Si", 0.1459, 0.3402, 0.1679], ["Si", 0.905, 0.2779, 0.6049], ["O", 0.0221, 0.6675, 0.1368], ["Si", 0.5016, 0.6187, 0.1113], ["O", 0.5205, 0.5333, 0.8363], ["Si", 0.87, 0.5729, 0.8501], ["O", 0.1964, 0.4026, 0.6332], ["O", 0.9997, 0.2566, 0.9054], ["O", 0.806, 0.7231, 0.1239], ["Si", 0.4633, 0.2577, 0.0655], ["Si", 0.2307, 0.0987, 0.7859], ["O", 0.7895, 0.8273, 0.7327], ["Si", 0.4489, 0.562, 0.3297], ["O", 0.356, 0.9401, 0.9765], ["O", 0.8323, 0.1765, 0.5625], ["O", 0.4037, 0.3514, 0.9893], ["O", 0.0759, 0.8631, 0.0624], ["O", 0.9441, 0.6113, 0.7421], ["O", 0.5974, 0.2525, 0.0543], ["O", 0.7401, 0.7291, 0.3422], ["Si", 0.2379, 0.6245, 0.8893], ["O", 0.9833, 0.9478, 0.6183], ["O", 0.3958, 0.2303, 0.389], ["O", 0.7993, 0.3221, 0.1258], ["Si", 0.746, 0.0894, 0.6213], ["Si", 0.0862, 0.1818, 0.9736], ["Mg", 0.7048, 0.8412, 0.0405], ["O", 0.3313, 0.8762, 0.2706], ["O", 0.2676, 0.057, 0.3712], ["O", 0.8695, 0.5838, 0.4443], ["Si", 0.6128, 0.5552, 0.5214], ["O", 0.1275, 0.6053, 0.5929], ["O", 0.2187, 0.4348, 0.1065], ["O", 0.8741, 0.7902, 0.5107], ["O", 0.5153, 0.705, 0.6948], ["Si", 0.0741, 0.9888, 0.1091]]}, "structure_after_r2scan": {"lattice_angstrom": [[11.633, 0.022, -0.235], [0.022, 12.264, -0.122], [-0.235, -0.122, 12.468]], "sites_fractional": [["O", 0.442, 0.2665, 0.1983], ["O", 0.7286, 0.5823, 0.8408], ["O", 0.5566, 0.0483, 0.921], ["O", 0.3568, 0.6608, 0.2893], ["Si", 0.1671, 0.269, 0.6136], ["O", 0.3965, 0.1473, 0.0206], ["O", 0.3828, 0.0879, 0.5598], ["Si", 0.0562, 0.9109, 0.7235], ["Si", 0.7058, 0.3193, 0.0176], ["Si", 0.7945, 0.6936, 0.4539], ["O", 0.8587, 0.3094, 0.7272], ["Si", 0.8861, 0.9209, 0.5251], ["Si", 0.2394, 0.9694, 0.2888], ["O", 0.1741, 0.9802, 0.7353], ["Si", 0.8369, 0.9391, 0.796], ["O", 0.2371, 0.7557, 0.1317], ["Si", 0.8191, 0.4568, 0.4342], ["Si", 0.6205, 0.5413, 0.9102], ["Si", 0.8829, 0.3138, 0.8544], ["Si", 0.348, 0.7645, 0.211], ["O", 0.9009, 0.6383, 0.9631], ["O", 0.9758, 0.9347, 0.8247], ["O", 0.5907, 0.8365, 0.9438], ["O", 0.7627, 0.9737, 0.5512], ["Si", 0.484, 0.5811, 0.709], ["Si", 0.0561, 0.6533, 0.7065], ["O", 0.5488, 0.5741, 0.2255], ["O", 0.9276, 0.8116, 0.2835], ["O", 0.5874, 0.6254, 0.0103], ["O", 0.2287, 0.2943, 0.2637], ["O", 0.134, 0.698, 0.9503], ["Mg", 0.4881, 0.0587, 0.6763], ["O", 0.4991, 0.5902, 0.4339], ["O", 0.0308, 0.2587, 0.6079], ["O", 0.082, 0.7799, 0.7139], ["O", 0.9771, 0.0036, 0.2131], ["Si", 0.4175, 0.0485, 0.9364], ["Si", 0.3658, 0.3113, 0.2959], ["O", 0.1647, 0.5891, 0.7776], ["O", 0.3704, 0.0773, 0.8089], ["O", 0.5789, 0.9301, 0.7462], ["O", 0.8133, 0.0555, 0.7387], ["O", 0.3481, 0.5568, 0.6695], ["O", 0.7595, 0.9477, 0.9064], ["O", 0.2167, 0.2272, 0.5028], ["Si", 0.9066, 0.6327, 0.0926], ["O", 0.8433, 0.4049, 0.3177], ["O", 0.7242, 0.8926, 0.1916], ["O", 0.3918, 0.4422, 0.3114], ["O", 0.2431, 0.5003, 0.9325], ["O", 0.1787, 0.1217, 0.8976], ["O", 0.194, 0.0128, 0.1708], ["Si", 0.3075, 0.4582, 0.0398], ["Si", 0.1157, 0.7529, 0.0676], ["O", 0.9318, 0.9753, 0.4178], ["O", 0.6818, 0.468, 0.4504], ["Si", 0.7943, 0.7951, 0.2413], ["O", 0.0147, 0.3534, 0.1974], ["O", 0.458, 0.7494, 0.1285], ["O", 0.9025, 0.4433, 0.8827], ["O", 0.1298, 0.904, 0.336], ["Mg", 0.646, 0.794, 0.6787], ["Si", 0.8839, 0.3988, 0.1957], ["O", 0.6607, 0.4372, 0.9778], ["Mg", 0.4307, 0.8002, 0.9615], ["O", 0.622, 0.13, 0.6375], ["O", 0.1474, 0.2533, 0.0616], ["O", 0.8809, 0.5181, 0.1434], ["O", 0.3482, 0.6889, 0.8855], ["O", 0.8738, 0.3851, 0.5292], ["O", 0.5602, 0.5107, 0.6225], ["O", 0.7752, 0.2676, 0.9184], ["O", 0.2165, 0.1966, 0.7106], ["O", 0.6868, 0.669, 0.5338], ["Si", 0.9926, 0.9247, 0.3152], ["Si", 0.2166, 0.5239, 0.6626], ["Si", 0.3254, 0.1508, 0.4636], ["Si", 0.6168, 0.9406, 0.871], ["O", 0.0209, 0.0818, 0.0303], ["O", 0.3889, 0.556, 0.0822], ["Si", 0.1463, 0.3347, 0.1647], ["Si", 0.8955, 0.2815, 0.6056], ["O", 0.0325, 0.6736, 0.1311], ["Si", 0.5044, 0.6218, 0.1108], ["O", 0.5135, 0.5237, 0.8259], ["Si", 0.8673, 0.5675, 0.8564], ["O", 0.2002, 0.3966, 0.6449], ["O", 0.997, 0.2488, 0.8945], ["O", 0.8061, 0.718, 0.1282], ["Si", 0.4568, 0.2546, 0.0709], ["Si", 0.2315, 0.0921, 0.7838], ["O", 0.7981, 0.8309, 0.7328], ["Si", 0.4479, 0.5622, 0.3154], ["O", 0.3619, 0.9385, 0.9686], ["O", 0.8273, 0.1755, 0.564], ["O", 0.3882, 0.3556, 0.0147], ["O", 0.0591, 0.8728, 0.0598], ["O", 0.9375, 0.6109, 0.7534], ["O", 0.5926, 0.2539, 0.0471], ["O", 0.7384, 0.7275, 0.3379], ["Si", 0.234, 0.6259, 0.8957], ["O", 0.9883, 0.9438, 0.614], ["O", 0.3997, 0.2431, 0.4009], ["O", 0.7946, 0.3268, 0.1216], ["Si", 0.7468, 0.0879, 0.6245], ["Si", 0.084, 0.1784, 0.9698], ["Mg", 0.7239, 0.8521, 0.0425], ["O", 0.3436, 0.8804, 0.2733], ["O", 0.2787, 0.0673, 0.3668], ["O", 0.8684, 0.5816, 0.4439], ["Si", 0.6054, 0.5573, 0.5131], ["O", 0.1099, 0.5915, 0.6005], ["O", 0.2084, 0.4446, 0.1256], ["O", 0.8718, 0.7892, 0.5084], ["O", 0.5193, 0.7037, 0.7037], ["Si", 0.0657, 0.9941, 0.1161]]}, "run_times": ["r²SCAN and HSE06 on the channel's crystal in our DFT code (8 atoms): 8 s on 16 vCPUs (Intel Xeon).", "melt, quench and vibrations of the glass with PET-MAD, 6 runs (116 atoms): 1,085 to 1,237 s each on 4 vCPUs (Intel Xeon).", "r²SCAN relaxation of the glass in our DFT code, 6 runs (116 atoms): 180 to 485 s each on 16 vCPUs (AMD EPYC, Intel Xeon).", "levels of the glass in our DFT code, once with HSE06 and twice with dielectric-dependent PBE0, 6 runs (116 atoms): 208 to 313 s each on 16 vCPUs (AMD EPYC).", "melt and quench of the insulator on the channel with PET-MAD, 10 runs (290 atoms): 781 to 7,022 s each on 16 vCPUs (AMD EPYC, Intel Xeon).", "r²SCAN relaxation of the stack in our DFT code, 10 runs (386 atoms): 155 to 644 s each on 16 vCPUs (AMD EPYC, Intel Xeon)."]}